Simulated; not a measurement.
{"formula": "Rb2Li14Pb3O14", "space_group": "Immm", "property": "point defect", "of": {"defect": "Ce on Pb's site", "site": ["Pb", "4i", 0, 0, 0.228]}, "method": {"name": "r²SCAN supercell at one k-point, searched from several starting structures in PBEsol, corrected for its size, and set against HSE06's band edges", "program": "VASP 6.6.1, with our DFT code for the band edges and the permittivity, and pydefect 0.10.1 for the correction", "known_error": "Levels of a 4f shell weren't checked against measurement, but in r²SCAN Eu's lay 1.1 and 2.9 eV nearer the valence band, in two crystals, than an empirical model of spectra puts them, and localised holes were up to 0.8 eV too deep; formation energies were 0.5 eV off for Schottky and Frenkel pairs, nearly all in halides, and a like calculation of neutral oxygen vacancies was 0.8 eV off."}, "notes": ["Where Ce has a partly filled d or f shell, its levels are less sure, since r²SCAN misplaces such a shell. Spin–orbit coupling is left out, though it is strong in the f shell of Ce.", "An electron that might trap itself beside it wasn't sought. Only the nearest neighbours are listed, so longer bonds may be left out. In such a compound of Pb, HSE06's gap may be too wide as well as too narrow, and the levels' depths err with it. The edges' error also passes into the formation energies of charged states, and of those with a shallow or localised carrier.", "The remaining notes are on the crystal's structure and ground state.", "The gap in r²SCAN is typically 20 to 30% too narrow, by our tests."], "caution": "Some of these results are doubtful; see the notes after them.", "structure": {"cell": {"a": 7.27, "b": 7.958, "c": 12.837}, "sites": [["Rb", "4e", 0.2671, 0, 0], ["Li", "4g", 0, 0.3421, 0], ["Li", "8l", 0, 0.3547, 0.2688], ["Li", "16o", 0.2273, 0.344, 0.1345], ["Pb", "2c", 0.5, 0.5, 0], ["Pb", "4i", 0, 0, 0.228], ["O", "4f", 0.2048, 0.5, 0], ["O", "8l", 0, 0.187, 0.3728], ["O", "8l", 0, 0.2184, 0.1289], ["O", "8m", 0.2915, 0, 0.2497]], "relaxed_in": "r²SCAN", "starting_structure": "a calculated one from the Materials Project"}, "values": {"host_band_gap_eV": 3.42, "stable_charges": [1, 0], "transition_levels": [{"charges": "+1/0", "above_valence_band_eV": 0.79, "below_conduction_band_eV": 2.64, "kind": "hole localised at the defect"}], "formation_energy_with_fermi_level_at_valence_band_top_eV": {"+1": -0.84, "0": -0.05}, "formation_energy_with_fermi_level_in_mid_gap_eV": -0.05, "growth_for_these_energies": {"favours_the_defect": "most", "chemical_potentials_from_elements_at_0_K_eV": {"Ce": -8.39, "Pb": -1.3}, "in_equilibrium_with": ["solid CeO₂ from the Materials Project", "solid Li₂O from the Materials Project", "solid RbLiCeO₃ from Alexandria"]}, "unpaired_electrons": {"+1": 1, "0": 0}}, "ground_state": {"method": "r²SCAN", "program": "our DFT code", "energy_above_hull_meV_per_atom": 0, "magnetic_order": "none"}, "notes_on_the_results": {"notes": ["Charges from +2 to −2 were calculated, in a supercell of 132 atoms whose images lie 10.8 Å apart. There, at one mean-value k-point, away from Γ, VASP relaxed 18 defect structures with PBEsol, and then, with r²SCAN, the best at each charge that the defect held. A relaxation stops, often at its first step in the second functional, once it is predicted to gain under 4 meV more in the first or 8 meV in the second, and that gain is counted. One that runs out of steps may have up to 50 meV left. The size correction (after Kumagai and Oba) uses a static permittivity of 8.5 to 14.4 by axis. Of two sites it is on the one that is lowest at a charge of 0, by 0.17 eV in PBEsol. Its other charges were started only there, and on another site its levels may differ.", "Aligned by the mean electrostatic potential, HSE06's valence-band top lies 0.65 eV below r²SCAN's, and its conduction-band bottom 0.22 eV above r²SCAN's, whose gap is 2.55 eV with the supercell's settings. These values leave out spin–orbit coupling, which widens the ground state's gap by 0.02 eV. Unless it is said below, a deep level stays put while those edges move, so its depth changes by that edge's shift.", "At the level (+1/0) the hole is localised on and around one O (one with 1 Ce, 4 Li and 1 Rb neighbours). Its energy is taken from the orbital that it empties, in the distorted cell with that orbital filled, since r²SCAN would spread it out, and moves with the valence-band top from r²SCAN to HSE06. In our tests holes that spread this far over their neighbours came out 0.2 to 0.3 eV too deep in a cell of the usual size.", "At a charge of 0, it has 6 O at 2.18 to 2.45 Å, where Pb had 6 O at 2.14 to 2.38 Å. At a charge of +1 the defect has the localised hole. 30% of its orbital is on one O, with 30% on another O and 22% on one Ce nearby. The first O's 4 bonds to Li, of 1.91 to 1.95 Å, lengthen by between 0.04 and 0.06 Å, its bond to Ce, of 2.18 Å, shortens by 0.03 Å, and its bond to Rb, of 3.28 Å, lengthens by 0.06 Å.", "The following capture's numbers are only for information, and aren't settled, since the carrier is loosely trapped, and in GaN such a one's emission came out 0.8 eV too low. At a charge of +1 the defect can capture an electron from the conduction-band bottom, which frees 2.64 eV. The atoms then move, by 1.2 amu^½ Å in mass-weighted distance, and give 0.67 eV to phonons, so the emission peaks at 1.97 eV. Of that relaxation, 0.34 eV is the correction for the cell's size, mostly for the ions' polarisation beyond it. The motion and its forces are only those within the cell. By the forces that set off that motion, the phonons' mean energy is 76 meV, and so the Huang–Rhys factor is 8.9. That makes the band 0.53 eV wide at half its height in the cold, and 0.56 eV at 300 K. The two states' parabolas cross 1.4 eV up, which is the classical barrier to capture without light. Any error in HSE06's gap passes into these energies.", "By this method a hole also traps itself in the perfect crystal, by 0.61 eV, so no more than the rest of its depth binds it to the defect.", "With the Fermi level at the valence-band top, the formation energy is 0.17 eV at a charge of +2. By these runs that charge is never stable, and in a larger cell the defect may not keep it.", "O₂ is taken as no richer than at 1000 K and 1 bar, and all else is at 0 K. With the Fermi level less than 0.84 eV above the valence-band top its energy is below zero, so it would form until it had pushed the Fermi level back. When neutral it costs about nothing, so it mixes freely with the host."]}, "run_times": {"this_property": ["Our DFT code, r²SCAN single point (33 atoms, 32 k-points): 19 s on 4 vCPUs (AMD EPYC).", "Our DFT code, HSE06 single point with band energies (33 atoms, 32 k-points, bands at 2 k-points): 2.3 min on 16 vCPUs (AMD EPYC).", "Our DFT code, r²SCAN single point with band energies (33 atoms, 4×4×4 k-mesh, bands at 4 k-points): 7 s on 16 vCPUs (AMD EPYC).", "Our DFT code, r²SCAN DFPT Γ-point phonons, permittivity and Born charges with their ground state (33 atoms, 48 k-points, further k-points of its own for the field's response): 89 s on 16 vCPUs (AMD EPYC).", "pydefect, finite-size charge corrections, 21 runs: 2 to 13 s each on 4 vCPUs (AMD EPYC), summing to 94 s.", "Its runs, timed or not, include those on the perfect crystal, and any on an element, but not those behind its hull of competing phases."]}}